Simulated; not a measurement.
{"formula": "GdNiO3", "space_group": "R-3c", "property": "Bader charges", "method": {"name": "r²SCAN+U (U = 2.4 eV on Ni), with Bader's analysis of the density", "program": "our DFT code", "known_error": "In our tests on over 100 crystals, our DFT code's and VASP's mean charges of an element differed by 0.01 e in the median, and by about 0.3 e at most, in perchlorates, where our DFT code's match a calculation with all the electrons."}, "notes": ["A Bader charge is not an oxidation state: in a salt it's usually smaller, and in an alloy it also counts how the atoms share the space.", "Our own script averages the atoms' charges, and gives any maximum of the density on a bond between two like atoms of a non-metal or metalloid to those atoms.", "Electrons between the atoms, as in an electride, count as an atom's unless the density has a maximum there.", "The remaining notes are on the crystal's structure and ground state.", "r²SCAN+U can choose the wrong magnetic order, or give one to a crystal that really has none."], "caution": "The crystal's structure or ground state is in some doubt; see the notes after the results.", "structure": {"cell": {"a": 5.423, "c": 12.612}, "sites": [["Gd", "6a", 0, 0, 0.25], ["Ni", "6b", 0, 0, 0], ["O", "18e", 0.4193, 0, 0.25]], "relaxed_in": "r²SCAN+U (U = 2.4 eV on Ni)", "starting_structure": "a calculated one from the Open Quantum Materials Database"}, "values": {"mean_charges_e": {"Gd": 2.17, "Ni": 1.44, "O": -1.2}, "mean_basin_volumes_Å3": {"Gd": 13.9, "Ni": 7.1, "O": 10.9}}, "ground_state": {"method": "r²SCAN+U", "program": "our DFT code", "energy_above_hull_meV_per_atom": 26, "magnetic_order": "ferromagnetic", "kind_of_order_is_decided_in_this_method": false}, "notes_on_the_results": {"notes": ["The remaining notes are on the crystal's structure and ground state.", "The crystal lies 26 meV per atom above another structure of this formula, one from the Materials Project in space group Pnma.", "The magnetic order is undecided, since the lowest states are too close to rank with confidence.", "The Ni ions lie on a symmetry axis and, by a rough count from the net moment, may have their d level partly filled, and no run started from a Jahn–Teller distortion that alternates from ion to ion. So r²SCAN+U could have missed a gap that needs such a distortion, or an order of the orbitals or charges.", "The crystal comes out as a metal with its U, which suits insulators: a U favours moments, and an order of charges or orbitals that would open a gap can be missed."]}, "run_times": {"this_property": ["Our DFT code, r²SCAN+U single point with Bader charges (10 atoms, 1,024 k-points, spin-polarised): 26 s on 16 vCPUs (AMD EPYC)."]}}